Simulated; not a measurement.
{"formula": "KNpH2Cl8", "space_group": "P-1", "property": "a calculation that gave no result", "of": {"calculation": "the phonons' Boltzmann equation", "settings": {"functional": "r2SCAN", "temperature": 300, "grain": 100}}, "method": {"name": "the phonons' Boltzmann equation, for the crystal as relaxed in r²SCAN+rVV10", "program": "dft"}, "notes": ["The remaining notes are on the crystal's structure and ground state.", "A partly filled 5f shell has several states in r²SCAN, and a calculation can end in one that is up to 0.1 eV per atom above the lowest, with another gap and another ranking of the magnetic orders.", "The ground state's moments on neptunium are the spins alone, without the orbital moments that spin–orbit coupling brings. The real moments on neptunium, and their order, may be quite different, or they may vanish.", "r²SCAN puts the filled 5f levels of neptunium too high and the empty ones too low, so the real gap may be much wider than r²SCAN's, as it was by 1.5 to 2 eV in our tests of three dioxides.", "With spin–orbit coupling a gap in r²SCAN+rVV10 is usually too narrow, so it needn't be nearer the real one than the gap without.", "r²SCAN+rVV10 can choose the wrong magnetic order, or give one to a crystal that really has none."], "caution": "The crystal's structure or ground state is in some doubt; see the notes after the results.", "structure": {"cell": {"a": 6.54, "b": 6.663, "c": 7.191, "alpha": 78.58, "beta": 89.44, "gamma": 85.68}, "sites": [["K", "1a", 0, 0, 0], ["Np", "1g", 0, 0.5, 0.5], ["H", "2i", 0.3688, 0.1798, 0.289], ["Cl", "2i", 0.2186, 0.1593, 0.5843], ["Cl", "2i", 0.2863, 0.6611, 0.3051], ["Cl", "2i", 0.1286, 0.6086, 0.7878], ["Cl", "2i", 0.4083, 0.1937, 0.11]], "relaxed_in": "r²SCAN+rVV10", "starting_structure": "a calculated one from the Alexandria database"}, "ground_state": {"method": "r²SCAN+rVV10", "program": "dft", "energy_above_hull_meV_per_atom": 11, "magnetic_order": "antiferromagnetic"}, "notes_on_the_results": {"notes": ["The conductivity isn't settled, since in 2 of the first 2 pairs of displaced supercells the electrons settled with other magnetic moments than the crystal's at rest.", "The remaining notes are on the crystal's structure and ground state.", "The crystal's relaxation moved far from the starting structure."]}, "run_times": {"this_calculation": ["Drawing of randomly displaced supercells: 1 s on 4 vCPUs (AMD EPYC).", "r²SCAN+rVV10 single point, with its SCF unconverged, 3 runs (spin-polarised): from 24 min (72 atoms, 2×2×2 k-mesh) to 76 min (120 atoms, 6 k-points) on 16 vCPUs (Intel Xeon), summing to 2.7 h.", "r²SCAN+rVV10 single point, 3 runs (spin-polarised): from 13 min (72 atoms, 2×2×2 k-mesh) to 2.0 h (120 atoms, 6 k-points) on 32 vCPUs, summing to 3.3 h.", "r²SCAN+rVV10 single point (72 atoms, 2×2×2 k-mesh, spin-polarised): 14 min on 16 vCPUs (Intel Xeon).", "Together these used 152 vCPU-hours."]}}